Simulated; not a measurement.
{"film": "amorphous In–Zn oxide (In:Zn = 1:2)", "defect": "one added H", "method": "Plane-wave PAW DFT in VASP 6.6.1, with the potentials In_d, Ga_d_GW, Zn, O and H, at 450 eV, in a periodic amorphous cell of about 72 metal atoms, made self-consistent at the one k-point (¼, ¼, ¼). Each run begins with a rough one in PBEsol, which in a charged cell gives a BRMIX warning, as it starts from neutral atoms. Every run is a single point at a structure that r²SCAN relaxed in our DFT code, in a cell that a learned potential had quenched. A defect's structure is a minimum from a search about one site. It needn't be the lowest there, nor its charge the stable one. The cell has one defect for about 100 O, and a uniform background cancels any charge. Its O are matched to the perfect film's by the least movement, which also names any vacant site, and a distance from the defect is from the nearest of that site and its H. r²SCAN and LAK are meta-GGAs, and HSE06 is a screened hybrid. A quadrupole coupling, as NMR sees it, is C_Q = eQV_zz/h, where V_zz is the largest principal value in size of the electric field gradient at the nucleus, with the atoms at rest and no spin. η is that tensor's asymmetry, from 0 to 1, and near 1 the sign of C_Q means little. Q is 2.85783 for ²H, −25.58 for ¹⁷O, 772 for ¹¹⁵In, 107 for ⁷¹Ga and 122 for ⁶⁷Zn, in mb (Pyykkö, Mol. Phys. 116, 1328, 2018), the last good to 8%. The cores are frozen, so their polarisation is left out. The atoms described are any H, any hydroxyl's O, the nearest metal to any H on metal and, where electrons are trapped, the nearby metal or pair of metals whose spheres gain most s electrons in r²SCAN. Beside an H, those must also match the metals that hold the electrons in our DFT code. If that leaves no O or no metal, the most changed one is added, which is that within 4 Å whose 1s level the defect moves most, up or down. In, Ga and Zn count as bonded to O within 2.65, 2.35 and 2.5 Å, and to H within 2.45, 2.2 and 2.25, and H to O within 1.3.", "film's_making": "The film is modelled by 7 cubic, periodic and stoichiometric cells of 156 atoms, with no surface and no hydrogen of their own. A learned potential cooled each from a melt, at 10 K/ps from 1,900 to 700 K, at no pressure. 1 more of this film's cells was dropped for beginning to crystallise. r²SCAN relaxed the cells to zero pressure, though a cube keeps a shear stress of about 1 GPa, and aged them: it put a vacancy (neutral, and +2) or a proton at each O, or a hydride beside each metal atom, relaxed, undid that and relaxed again, and kept any form that was over 0.04 eV lower with no O–O or metal–metal bond. A wider search can still find lower ones. A sputtered or ALD film isn't made so, and its structure may differ.", "known_errors": "Against PySCF's r²SCAN with all electrons in 11 small molecules, the gradients at In, Ga and Zn were on average 10 to 12% too small with the usual potentials, and 2 to 4% with semicore ones, which free the next s and p shells. With either they were about 4% too small at O, and 3% too large at H. In four cells of amorphous InGaZnO₄, semicore potentials raised In's by 10%, Ga's by 9% and Zn's by 4%. No value here is corrected for that. In five defects' cells with the usual potentials, a cutoff of 600 eV or four k-points moved an element's in r²SCAN by under 1% on average. No larger cell was tried, and no second code has repeated a film.", "lab_check": "Against seven measured couplings of Zn, Ga and O in crystalline oxides and hydroxides, r²SCAN's median miss was 20%, which misses our bar of 15%, LAK's 20% and HSE06's 18%. r²SCAN's were 20 to 26% too small at three Ga, 43% at the one Zn, and up to 17% too large at three O. With semicore potentials, which we tried afterwards, its median miss was 18%. We found none at In or H, or in a film.", "series": "Quadrupole couplings: added H atoms in amorphous In–Zn oxide (In:Zn = 1:2)", "cell": {"name": "cell 1, site 131", "atoms_with_no_defect": "In24 Zn48 O84", "side_Å": 12.46, "film's_density_g/cm³": 6.17}, "charge": "−1", "hydrogen_is": "a hydroxyl", "atoms_within_4_Å_of_the_defect_or_described_below,_by_their_numbers_in_this_cell,_xyz_in_Å": "H 156: 0.00 0.00 0.00; O 150: 0.20 -0.46 0.83; O 120: -2.06 -0.36 -1.15; O 105: 1.05 -1.90 -1.30; Zn 55: -1.67 -0.68 1.78; Zn 62: 1.74 -1.77 0.55; Zn 32: 1.20 2.18 -0.74; Zn 50: 0.80 0.81 2.34; O 153: 0.40 1.09 -2.34; O 89: 2.54 0.81 -0.44; In 11: -1.11 -2.26 -1.06; O 134: -1.20 1.20 2.32; In 7: 2.05 -0.27 -2.14; O 130: -0.63 2.89 -0.41; O 131: -1.50 -2.88 1.04; Zn 40: -1.05 2.93 1.46; In 6: -1.50 0.04 -3.16; Zn 26: -2.33 2.40 -1.25; O 104: 1.51 2.62 2.19; O 148: -3.57 -1.05 1.29; O 146: -1.05 -2.08 -3.25; In 18: 0.59 -1.16 4.04", "about_this_form": ["A wider search in r²SCAN has since found a lower form at this site and charge.", "In r²SCAN this form's highest filled level lies over the conduction edge or within 0.3 eV of it, so in a larger cell the band may take its electrons.", "Its H is bonded as at charge +1, and metals nearby trap the two further electrons. Except in Ga-rich films with no In, such forms nearly always lie over their site's form at +1 in HSE06, even with the Fermi level at the conduction edge."], "nuclei": [{"nucleus": "²H of atom 156", "is": "a hydroxyl's H", "neighbours_(and_how_many_O_each_metal_has)": "nearest O at 0.970 and 2.38 Å; its O has Zn at 2.04 Å (4 O), Zn at 2.06 Å (3 O), Zn at 2.10 Å (5 O)", "C_Q_MHz": {"r²SCAN": 0.287, "LAK": 0.288, "HSE06": 0.289}, "η": {"r²SCAN": 0.01, "LAK": 0.01, "HSE06": 0.01}}, {"nucleus": "¹⁷O of atom 150", "is": "a hydroxyl's O", "neighbours_(and_how_many_O_each_metal_has)": "Zn at 2.04 Å (4 O), Zn at 2.06 Å (3 O), Zn at 2.10 Å (5 O); H at 0.970 Å", "from_the_defect_Å": 0.97, "in_the_perfect_film": "Zn at 1.93 Å (4 O), Zn at 1.98 Å (4 O), In at 2.09 Å (5 O), Zn at 2.16 Å (5 O)", "moved_from_there_Å": 2.21, "in_the_perfect_film_in_r²SCAN": {"C_Q_MHz": -2.31, "η": 0.66}, "C_Q_MHz": {"r²SCAN": -6.58, "LAK": -6.92, "HSE06": -6.59}, "η": {"r²SCAN": 0.26, "LAK": 0.25, "HSE06": 0.27}}, {"nucleus": "¹¹⁵In of atom 18", "is": "a metal with a share of the trapped electrons", "neighbours": "O at 2.13, 2.25, 2.28 and 2.32 Å; nearest metal Zn at 2.62 Å", "from_the_defect_Å": 4.24, "in_the_perfect_film": "O at 2.09, 2.09, 2.12, 2.13 and 2.31 Å; nearest metal Zn at 3.05 Å", "moved_from_there_Å": 0.12, "s_electrons_gained_in_r²SCAN": 0.17, "in_the_perfect_film_in_r²SCAN": {"C_Q_MHz": -151, "η": 0.87}, "C_Q_MHz": {"r²SCAN": -352, "LAK": -365, "HSE06": -375}, "η": {"r²SCAN": 0.22, "LAK": 0.19, "HSE06": 0.21}}, {"nucleus": "⁶⁷Zn of atom 50", "is": "a metal with a share of the trapped electrons", "neighbours": "O at 1.95, 2.03 and 2.06 Å; nearest metal In at 2.62 Å", "from_the_defect_Å": 2.6, "in_the_perfect_film": "O at 1.93, 1.97, 2.09 and 2.09 Å; nearest metal Zn at 2.89 Å", "moved_from_there_Å": 0.86, "s_electrons_gained_in_r²SCAN": 0.08, "in_the_perfect_film_in_r²SCAN": {"C_Q_MHz": 22.3, "η": 0.88}, "C_Q_MHz": {"r²SCAN": 17.8, "LAK": 18.7, "HSE06": 18.8}, "η": {"r²SCAN": 0.84, "LAK": 0.79, "HSE06": 0.83}}], "other_atoms_within_4_Å": {"columns": "the atom (and its neighbours), its distance from the defect in Å, C_Q in MHz in the perfect film in r²SCAN, the same here in r²SCAN, LAK and HSE06, and η here in r²SCAN", "rows": ["O 120 (In3, was In3Zn) 2.38 2.38 3.23 2.93 3.46 0.29", "O 105 (In2Zn2, was In2Zn) 2.53 4.82 2.85 2.68 2.99 0.42", "Zn 55 (5 O, was 4 O) 2.53 22.7 -12.4 -12.8 -12.8 0.45", "Zn 62 (4 O) 2.54 -18.1 -17.6 -18.0 -18.2 0.60", "Zn 32 (4 O) 2.60 30.5 35.3 36.0 35.7 0.31", "O 153 (In2Zn2) 2.62 2.26 1.49 1.44 1.56 0.91", "O 89 (InZn2, was InZn3) 2.70 3.67 3.72 3.50 3.88 0.41", "In 11 (6 O) 2.73 47 -164 -163 -171 0.96", "O 134 (Zn4) 2.87 3.11 -1.77 -1.69 -1.87 0.28", "In 7 (5 O) 2.98 107 -190 -189 -205 1.00", "O 130 (InZn3) 2.99 -2.67 -1.61 -1.55 -1.64 0.61", "O 131 (In2Zn3) 3.41 2.46 2.85 2.69 3.04 0.66", "Zn 40 (4 O) 3.43 29.5 31.2 31.8 31.7 0.39", "In 6 (6 O) 3.49 269 285 283 300 0.62", "Zn 26 (4 O) 3.58 23.1 20.5 21.0 20.9 0.64", "O 104 (InZn3) 3.74 -3.36 -3.39 -3.31 -3.51 0.14", "O 148 (InZn3) 3.94 2.50 -2.27 2.15 -2.44 0.96", "O 146 (In3Zn) 4.00 2.17 -2.26 -2.18 -2.37 0.91"]}, "run_times": ["r²SCAN ground state, with core levels and field gradients, in VASP, 2 runs (156 to 157 atoms): 462 to 585 s each on 16 vCPUs (AMD EPYC, Intel Xeon).", "LAK ground state, with core levels and field gradients, in VASP (157 atoms): 590 s on 16 vCPUs (AMD EPYC).", "HSE06 ground state, with core levels and field gradients, in VASP (157 atoms): 2,583 s on 16 vCPUs (Intel Xeon)."]}